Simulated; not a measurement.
{"material": "amorphous SiO₂/largely crystalline HfO₂ with an oxide layer of 50% Ba and 50% Y", "family": "dipole layers between amorphous silica and largely crystalline hafnia", "design": {"dopant": "Y", "codopant": "Ba", "share": 50}, "added_cations_1e14_per_cm2": {"Ba": 3.63, "Y": 3.63}, "method": "Learned potentials made this structure. NEP89 quenched the two films, and PET-MAD relaxed them, and then, with every mass set to 25 u, melted the middle of the stack at 5000 K, held it at 3200 K for 4.5 ps, cooled it to 1400 K in 9 ps and then to 100 K, and relaxed it. r²SCAN at 500 eV (PAW, Γ point, dipole correction) then relaxed it for up to 12 steps, towards 0.12 eV/Å. Atoms tagged 0 stayed where the potentials put them, and those tagged 2 moved as one body. The undoped stacks' and crystalline oxides' values were calculated beforehand in the DFT code, with the same PAW files. A threshold shift is the vacuum step of a blank, which is the same stack with a layer of HfO₂, less this stack's.", "check_against_measurements": "This method missed its check: for six elements, differences between mean shifts were 0.32 V off, where 0.25 was allowed and predicting no change gives 0.44. That supports a large change's direction, and not its size. The other quantities are unchecked. No measured shift was compared for Ba. Measured with Y alone, in other stacks: −0.14 V for 0.1 nm of its oxide, and −0.22 V for 0.7 nm (Zheng et al., IEEE Transactions on Electron Devices, 2022).", "limits": "There is no silicon channel, gate metal or fixed charge, and the layer was put at the interface by hand. The potentials have no explicit long-range electrostatics. PET-MAD's energies favour large dipoles more than r²SCAN's do, so it probably exaggerates differences between layers. The slab's free faces can set its gap. The melt's height is fixed by an assumed volume for each oxide, which the added thickness mostly repeats.", "note": "This is one small glass. Its step scatters from glass to glass by 0.6 to 1.2 V, depending on the layer, so only the mean of many is a prediction. A state's shares are as the DFT code divides it among the atoms, and another division would give other shares.", "zero_of_the_shifts": "The blank only adds HfO₂ to HfO₂, which should shift nothing, yet its vacuum step lies 0.26 ± 0.05 V from that of the stack with no layer, for an unknown cause. So the zero of these shifts is unsure by about that much, and those from the blank were mostly more negative than the measured ones.", "threshold_shift_of_all_cells_V": {"mean": -1.091, "standard_error": 0.063, "cells": 128, "mean_from_the_stack_with_no_layer": -0.827}, "r2SCAN": {"vacuum_step_hafnia_less_silica_eV": -0.939, "slab_gap_eV": 4.16, "highest_filled_state_shares": {"O": 0.95, "Si": 0.02, "Hf": 0.01, "Y": 0.01, "Ba": 0.01}, "lowest_empty_state_shares": {"O": 0.4, "Si": 0.0, "Hf": 0.6, "Y": 0.0, "Ba": 0.0}, "threshold_shift_V": -0.606, "largest_force_left_eV_per_angstrom": 0.083, "dopants": {"Ba": {"effective_coordination_number": 5.84, "oxygen_bond_angstrom": 2.725, "share_of_its_oxygens_on_Si": 0.74, "share_of_its_oxygens_on_Hf": 0.32}, "Y": {"effective_coordination_number": 5.18, "oxygen_bond_angstrom": 2.257, "share_of_its_oxygens_on_Si": 0.63, "share_of_its_oxygens_on_Hf": 0.42}}, "Si_O_Si_bridges": 38, "oxygens_on_one_Si": 20, "O_O_bonds": 0}, "structure_from_the_learned_potentials": {"cell_angstrom": [10.5, 10.5, 30.0], "elements": "O Si Si Si O O O Si O O O O O O O Si O O Si Si O O Si O O Si O O Si O Si O Si O Si O O O Si O O O O O Si Si O O O Si O O O O Si O O Si O O O O O Si O Si O Si Si Si O O O O O Hf O Hf O O Hf Hf Hf Hf Hf O O O Hf O O O O Hf O Hf O O O O O O O O O O O O O Hf O Hf Hf O Hf Hf O O O O Hf Hf O O O Hf O O Hf O Hf Hf Hf O O O Hf O O O O Hf O O O Y O O Ba O Ba O Y O Ba Y O Y O O O Ba", "tags": "111010100110101011000100100011101000011111101111011010101000010100111010111121111111212121222221221212221222122122211111211122211122221122122121111111111111111111", "positions_angstrom": [[1.744, 7.404, 10.135], [7.041, 9.484, 10.659], [0.902, 0.36, 11.71], [6.634, 8.382, 7.672], [4.095, 10.142, 16.343], [3.826, 2.789, 8.987], [8.094, 8.709, 11.547], [9.465, 2.589, 8.439], [0.504, 2.255, 7.976], [8.848, 1.617, 14.998], [1.216, 9.256, 11.909], [0.215, 10.23, 7.933], [5.531, 9.33, 11.335], [9.564, 5.928, 6.252], [5.28, 2.308, 13.199], [0.152, 10.073, 6.298], [3.539, 7.877, 12.072], [5.892, 4.119, 11.457], [8.408, 1.641, 6.003], [4.251, 2.934, 7.447], [5.741, 6.997, 7.674], [6.459, 8.117, 18.669], [5.97, 5.375, 7.594], [7.142, 5.053, 6.531], [5.786, 6.735, 10.987], [5.689, 0.572, 6.265], [8.088, 7.968, 7.128], [10.138, 7.206, 8.563], [10.396, 5.799, 12.358], [9.268, 6.312, 13.393], [5.581, 5.257, 10.368], [8.391, 1.663, 7.638], [2.887, 4.151, 9.8], [6.766, 9.087, 9.114], [2.854, 0.858, 6.31], [1.548, 0.157, 5.638], [4.211, 0.313, 5.595], [1.333, 0.746, 10.153], [0.64, 6.335, 9.566], [5.902, 7.721, 13.438], [4.036, 5.295, 9.876], [7.914, 2.58, 12.278], [1.309, 6.666, 12.633], [4.683, 4.481, 7.148], [8.716, 0.073, 15.388], [3.24, 8.996, 17.113], [7.369, 0.598, 10.683], [9.251, 2.357, 10.005], [3.076, 2.492, 6.385], [6.446, 3.299, 12.758], [0.134, 4.253, 12.669], [6.43, 4.784, 9.03], [10.107, 5.988, 10.765], [9.149, 4.119, 8.043], [5.176, 7.862, 12.032], [2.651, 0.53, 7.921], [9.856, 5.1, 19.023], [9.586, 7.378, 7.029], [9.504, 0.503, 5.604], [8.792, 3.213, 5.604], [6.974, 1.133, 5.414], [1.867, 1.13, 12.712], [6.045, 9.573, 6.759], [2.78, 2.92, 17.481], [5.433, 1.809, 7.301], [8.686, 4.574, 6.549], [2.642, 3.447, 11.175], [8.585, 1.533, 11.223], [1.966, 7.83, 11.686], [1.196, 0.878, 8.554], [6.972, 4.188, 13.976], [10.424, 8.464, 6.132], [4.753, 10.108, 20.358], [2.171, 4.255, 18.33], [3.688, 2.329, 18.724], [0.128, 3.883, 17.125], [10.156, 1.259, 22.771], [3.033, 3.72, 20.383], [6.043, 5.481, 17.259], [3.1, 6.915, 19.209], [5.338, 1.207, 19.297], [10.248, 3.608, 20.392], [7.973, 5.764, 17.652], [6.576, 8.981, 20.47], [6.656, 5.038, 24.159], [9.798, 0.118, 19.722], [4.908, 8.99, 24.524], [4.946, 2.531, 20.944], [4.908, 7.622, 23.053], [10.446, 7.857, 18.717], [3.152, 3.788, 22.573], [6.656, 6.506, 22.765], [10.16, 3.787, 22.576], [10.156, 5.036, 24.162], [3.154, 1.258, 22.768], [8.437, 1.081, 18.636], [4.903, 3.741, 24.524], [1.409, 8.987, 24.525], [9.794, 9.477, 14.774], [10.155, 6.506, 22.769], [7.183, 0.336, 20.094], [1.408, 3.74, 24.536], [1.405, 0.929, 24.586], [8.406, 0.933, 24.585], [1.414, 2.492, 20.885], [8.403, 6.185, 24.583], [6.663, 3.785, 22.576], [4.907, 0.931, 24.578], [4.983, 7.626, 20.873], [4.907, 2.372, 23.052], [6.664, 9.035, 22.57], [10.095, 8.88, 20.408], [1.406, 7.621, 23.051], [1.405, 6.183, 24.583], [8.407, 7.624, 23.051], [1.192, 6.229, 18.951], [0.644, 5.948, 16.982], [0.544, 3.58, 15.256], [4.35, 7.766, 17.176], [1.422, 5.033, 20.61], [10.156, 10.284, 24.156], [3.252, 8.647, 20.344], [8.95, 10.396, 17.03], [4.68, 4.865, 19.961], [3.158, 6.507, 22.769], [6.659, 10.287, 24.155], [10.158, 9.036, 22.569], [6.76, 2.719, 18.89], [6.575, 3.957, 20.443], [7.134, 5.648, 19.577], [1.406, 2.374, 23.06], [8.408, 2.376, 23.058], [3.155, 10.283, 24.155], [8.411, 3.741, 24.535], [1.387, 8.004, 20.918], [1.865, 8.722, 16.314], [3.155, 5.036, 24.16], [6.66, 1.258, 22.766], [8.371, 8.04, 20.913], [4.908, 6.184, 24.586], [8.41, 8.99, 24.526], [5.133, 6.49, 18.739], [3.156, 9.035, 22.568], [8.684, 4.284, 16.511], [9.81, 0.698, 11.899], [10.323, 8.032, 16.505], [7.297, 9.893, 14.938], [2.824, 9.515, 18.624], [1.684, 0.637, 15.215], [1.401, 2.134, 17.267], [6.072, 2.86, 16.023], [3.56, 3.148, 16.119], [9.15, 3.695, 14.191], [1.562, 4.983, 9.161], [4.123, 1.233, 11.181], [8.044, 8.118, 13.598], [9.724, 2.621, 18.614], [6.127, 9.126, 16.633], [8.2, 7.345, 16.483], [8.406, 2.979, 20.968], [6.381, 0.571, 17.665], [2.536, 4.025, 13.65]]}, "structure_after_r2SCAN": {"cell_angstrom": [10.5, 10.5, 30.0], "elements": "O Si Si Si O O O Si O O O O O O O Si O O Si Si O O Si O O Si O O Si O Si O Si O Si O O O Si O O O O O Si Si O O O Si O O O O Si O O Si O O O O O Si O Si O Si Si Si O O O O O Hf O Hf O O Hf Hf Hf Hf Hf O O O Hf O O O O Hf O Hf O O O O O O O O O O O O O Hf O Hf Hf O Hf Hf O O O O Hf Hf O O O Hf O O Hf O Hf Hf Hf O O O Hf O O O O Hf O O O Y O O Ba O Ba O Y O Ba Y O Y O O O Ba", "tags": "111010100110101011000100100011101000011111101111011010101000010100111010111121111111212121222221221212221222122122211111211122211122221122122121111111111111111111", "positions_angstrom": [[1.725, 7.363, 10.135], [7.048, 9.402, 10.674], [0.923, 0.291, 11.698], [6.634, 8.382, 7.672], [4.002, 9.559, 16.236], [3.826, 2.789, 8.987], [8.094, 8.582, 11.524], [9.465, 2.589, 8.439], [0.504, 2.255, 7.976], [8.778, 1.296, 15.0], [1.195, 9.183, 11.931], [0.215, 10.23, 7.933], [5.548, 9.25, 11.368], [9.564, 5.928, 6.252], [5.28, 2.164, 13.127], [0.152, 10.073, 6.298], [3.516, 7.837, 12.064], [5.921, 4.035, 11.444], [8.408, 1.641, 6.003], [4.251, 2.934, 7.447], [5.741, 6.997, 7.674], [6.344, 7.563, 18.591], [5.97, 5.375, 7.594], [7.142, 5.053, 6.531], [5.784, 6.666, 11.024], [5.689, 0.572, 6.265], [8.088, 7.968, 7.128], [10.138, 7.206, 8.563], [10.413, 5.66, 12.357], [9.296, 6.168, 13.405], [5.582, 5.196, 10.387], [8.391, 1.663, 7.638], [2.874, 4.117, 9.809], [6.766, 9.087, 9.114], [2.854, 0.858, 6.31], [1.548, 0.157, 5.638], [4.211, 0.313, 5.595], [1.344, 0.687, 10.145], [0.629, 6.294, 9.558], [5.828, 7.599, 13.479], [4.032, 5.248, 9.921], [7.917, 2.476, 12.266], [1.308, 6.56, 12.616], [4.683, 4.481, 7.148], [8.668, -0.251, 15.399], [3.147, 8.404, 16.995], [7.398, 0.507, 10.693], [9.25, 2.314, 9.998], [3.076, 2.492, 6.385], [6.44, 3.187, 12.743], [0.127, 4.112, 12.669], [6.43, 4.784, 9.03], [10.121, 5.885, 10.76], [9.149, 4.119, 8.043], [5.148, 7.787, 12.058], [2.651, 0.53, 7.921], [9.705, 4.62, 19.007], [9.586, 7.378, 7.029], [9.504, 0.503, 5.604], [8.792, 3.213, 5.604], [6.974, 1.133, 5.414], [1.908, 1.043, 12.695], [6.045, 9.573, 6.759], [2.66, 2.369, 17.412], [5.433, 1.809, 7.301], [8.686, 4.574, 6.549], [2.617, 3.377, 11.161], [8.606, 1.456, 11.205], [1.943, 7.751, 11.693], [1.196, 0.878, 8.554], [6.965, 4.013, 14.0], [10.424, 8.464, 6.132], [4.598, 9.544, 20.276], [2.025, 3.692, 18.26], [3.527, 1.75, 18.664], [0.04, 3.39, 17.078], [10.01, 0.697, 22.695], [2.892, 3.159, 20.3], [5.994, 4.953, 17.205], [2.975, 6.357, 19.131], [5.194, 0.637, 19.216], [10.116, 3.077, 20.331], [7.9, 5.333, 17.643], [6.426, 8.424, 20.394], [6.51, 4.476, 24.083], [9.634, -0.364, 19.748], [4.761, 8.428, 24.448], [4.81, 1.972, 20.864], [4.761, 7.06, 22.977], [10.277, 7.385, 18.642], [3.006, 3.225, 22.498], [6.51, 5.944, 22.689], [10.013, 3.225, 22.5], [10.009, 4.474, 24.086], [3.008, 0.696, 22.692], [8.296, 0.611, 18.64], [4.757, 3.178, 24.448], [1.262, 8.424, 24.449], [9.736, 9.151, 14.757], [10.009, 5.944, 22.693], [7.005, -0.214, 20.036], [1.262, 3.178, 24.46], [1.259, 0.367, 24.51], [8.26, 0.371, 24.509], [1.27, 1.939, 20.815], [8.256, 5.622, 24.507], [6.517, 3.223, 22.5], [4.761, 0.369, 24.502], [4.842, 7.069, 20.793], [4.76, 1.81, 22.976], [6.517, 8.473, 22.494], [9.937, 8.374, 20.349], [1.259, 7.059, 22.975], [1.259, 5.621, 24.507], [8.26, 7.061, 22.975], [1.036, 5.75, 18.936], [0.526, 5.477, 16.977], [0.502, 3.212, 15.211], [4.252, 7.179, 17.071], [1.3, 4.48, 20.543], [10.01, 9.721, 24.08], [3.112, 8.089, 20.251], [8.891, 10.022, 17.024], [4.544, 4.289, 19.853], [3.012, 5.945, 22.693], [6.512, 9.724, 24.079], [10.012, 8.474, 22.493], [6.632, 2.176, 18.818], [6.425, 3.4, 20.372], [6.992, 5.107, 19.546], [1.259, 1.812, 22.984], [8.262, 1.814, 22.982], [3.009, 9.721, 24.079], [8.265, 3.179, 24.459], [1.233, 7.436, 20.816], [1.781, 8.145, 16.18], [3.009, 4.473, 24.084], [6.513, 0.695, 22.69], [8.23, 7.505, 20.836], [4.762, 5.621, 24.51], [8.263, 8.428, 24.45], [5.014, 5.934, 18.658], [3.009, 8.473, 22.492], [8.62, 3.882, 16.474], [9.837, 0.643, 11.888], [10.218, 7.571, 16.43], [7.246, 9.578, 14.943], [2.719, 8.921, 18.505], [1.702, 0.102, 15.103], [1.29, 1.592, 17.127], [6.051, 2.433, 15.968], [3.501, 2.624, 16.09], [9.136, 3.42, 14.161], [1.572, 4.958, 9.137], [4.127, 1.149, 11.108], [8.013, 7.907, 13.548], [9.63, 2.123, 18.556], [6.046, 8.598, 16.526], [8.087, 6.919, 16.446], [8.267, 2.394, 20.878], [6.248, 0.029, 17.603], [2.511, 3.73, 13.699]]}, "run_times": ["melt and quench of 2 cells with the learned potential PET-MAD, 64 runs (162 atoms): 2,029 to 4,530 s each on 4 vCPUs (AMD EPYC, Intel Xeon).", "r²SCAN relaxation, 128 runs (162 atoms): 105 to 1,453 s each on 16 vCPUs (AMD EPYC, Intel Xeon).", "HSE06 single point, 4 runs (162 atoms): 361 to 460 s each on 16 vCPUs (AMD EPYC)."]}